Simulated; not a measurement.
{"formula": "Y4CuAl3", "space_group": "P4/mmm", "property": "orbital make-up of the electronic states", "method": {"name": "r²SCAN, with Löwdin's projections of the states", "program": "our DFT code", "known_error": "In our tests on 61 crystals, our DFT code and VASP agreed within 0.05 eV on a centre and 1 point on a share nine times in ten, but another choice of orbitals often changes a share by 10 to 60% of itself, and typically moves a centre by 0.1 eV, or by 0.3 for an early metal's d and 0.7 for a metal's p."}, "notes": ["Our DFT code projects the states on free atoms' orbitals, made orthogonal by Löwdin's method, and our own script averages over energy, so counts and shares are approximate.", "A shell's centre is the mean energy of the middle 80% of its filled states, over all its element's atoms, and its marks are the means around their 10% and 90% points. Its count includes its share of the bonds, so a formally empty shell has one too.", "Energies are from the Fermi level, and states are counted down to −12 eV, or −17 for Y 4d and Al 3p. A shell may have gaps between its marks, so its centre is a mean and needn't be a level. Weight in a distant band can pull a mark far out, and the centre too.", "Densities of states are of both spins, and are converged to about 5%, except beside narrow peaks and in dips. Those at the Fermi level are averaged over about 0.1 eV, so beside a steep edge they take in its tail.", "The rest of the states lies in shells that aren't named, such as most elements' outer s, or in no orbital, as between the atoms. Most metals' empty p shells aren't projected on, so their neighbours' counts and shares take in part of that weight.", "The d shell of Y is wide enough to take in part of the neighbours' states, so its weight in the filled states and at the Fermi level can be too high."], "values": {"filled_shells": {"Y 4d": {"electrons_per_atom": 2.2, "centre_eV": -1.95, "lower_mark_eV": -4.8, "upper_mark_eV": -0.3}, "Cu 3d": {"electrons_per_atom": 9.7, "centre_eV": -3.1, "lower_mark_eV": -3.4, "upper_mark_eV": -2.6}, "Al 3p": {"electrons_per_atom": 2.2, "centre_eV": -2.03, "lower_mark_eV": -4.8, "upper_mark_eV": -0.6}}, "states_at_the_fermi_level_per_eV_per_atom": 0.58, "mean_states_per_eV_per_atom_in_ranges_from_the_fermi_level": {"−1.5 to 0 eV": 0.62, "−0.3 to 0 eV": 0.58, "0 to 0.3 eV": 0.44, "0 to 1.5 eV": 0.71}, "shares_at_the_fermi_level_percent": {"Y 4d": 67, "Al 3p": 17, "Cu 3d": 5, "the rest": 11}, "states_at_the_fermi_level_per_eV_per_atom_of_its_element": {"Y 4d": 0.79, "Cu 3d": 0.22, "Al 3p": 0.27}}, "structure": {"cell": {"a": 3.465, "c": 15.221}, "sites": [["Y", "2g", 0, 0, 0.1138], ["Y", "2g", 0, 0, 0.3706], ["Cu", "1c", 0.5, 0.5, 0], ["Al", "1d", 0.5, 0.5, 0.5], ["Al", "2h", 0.5, 0.5, 0.2411]], "relaxed_in": "r²SCAN", "starting_structure": "a calculated one from the Alexandria database"}, "ground_state": {"method": "r²SCAN", "program": "our DFT code", "energy_above_hull_meV_per_atom": 52, "magnetic_order": "none"}, "notes_on_the_results": {"notes": ["Within 1.5 eV of the Fermi level the density of states, per eV and atom and averaged over about 0.1 eV, is highest (1.07) at +0.90 eV. Within 1.5 eV of the Fermi level it is lowest (0.43) at +0.20 eV."]}, "run_times": {"this_property": ["Our DFT code, r²SCAN single point with density of states (8 atoms, 300 k-points, 1,805-point k-mesh for the density of states): 9 s on 16 vCPUs (AMD EPYC)."]}}